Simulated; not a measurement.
{"formula": "NiAlW2O8", "space_group": "P1", "property": "electric field gradients and quadrupole couplings", "method": {"name": "r²SCAN+U (U = 2.4 eV on Ni and 3 eV on W)", "program": "our DFT code", "known_error": "In our tests on 74 crystals, none a known magnet or with a U, 83 quadrupole couplings lay typically 10% from the measured ones, but small ones can be far off, and in four salts with nearly degenerate d orbitals Fe's Mössbauer splittings were mostly 1.6 to 3 times too large."}, "notes": ["The gradients are for atoms at rest. Vzz is the tensor's principal value of largest size. A coupling is the size of eQVzz/h, for the isotope's tabulated quadrupole moment Q (Stone, IAEA, INDC(NDS)-0833, 2021). A site's number counts its element's sites in the structure's order.", "Spin–orbit coupling is left out, which can move the gradients at and beside W. In our tests it moved some heavy elements' by next to nothing, and Bi's in Bi₂Se₃ by over half.", "We haven't compared a gradient at W1, W2, W3 and W4 with measurement, so the known error doesn't cover it.", "The gradients are those of the magnetic state, whose order, uneven filling of the orbitals or slight distortion can give a site a gradient or an asymmetry that the structure's symmetry forbids. Where it makes a site's atoms differ, the largest is given. An NQR line leaves out the hyperfine field of that order, which would split it.", "The remaining notes are on the crystal's structure and ground state.", "The gap in r²SCAN+U may be too narrow, but a U on Mo or W can also open a gap in a crystal that is really a metal.", "The magnetic orders were compared without spin–orbit coupling, which is strong on W, and can change which is lowest.", "r²SCAN+U can choose the wrong magnetic order, or give one to a crystal that really has none."], "caution": "Some of these results are doubtful; see the notes after them.", "structure": {"cell": {"a": 4.973, "b": 5.528, "c": 9.017, "alpha": 90.27, "beta": 90.61, "gamma": 90.8}, "sites": [["Ni", "1a", 0, 0, 0], ["Ni", "1a", 0.4987, 0.2886, 0.5006], ["Al", "1a", 0.001, 0.9857, 0.5008], ["Al", "1a", 0.4979, 0.3006, 0.0016], ["W", "1a", 0.0055, 0.4792, 0.7511], ["W", "1a", 0.5061, 0.8215, 0.7479], ["W", "1a", 0.5122, 0.8234, 0.2457], ["W", "1a", 0.9971, 0.4794, 0.2527], ["O", "1a", 0.14, 0.2571, 0.3775], ["O", "1a", 0.1542, 0.7675, 0.3598], ["O", "1a", 0.1593, 0.7628, 0.8564], ["O", "1a", 0.1753, 0.2831, 0.8839], ["O", "1a", 0.3181, 0.0172, 0.6082], ["O", "1a", 0.319, 0.5319, 0.6371], ["O", "1a", 0.3287, 0.5303, 0.1355], ["O", "1a", 0.3502, 0.0456, 0.1134], ["O", "1a", 0.6383, 0.0402, 0.881], ["O", "1a", 0.6739, 0.5231, 0.8617], ["O", "1a", 0.6765, 0.0114, 0.3879], ["O", "1a", 0.6838, 0.5276, 0.3601], ["O", "1a", 0.824, 0.2871, 0.1126], ["O", "1a", 0.8262, 0.7621, 0.1309], ["O", "1a", 0.8306, 0.7609, 0.6277], ["O", "1a", 0.8577, 0.258, 0.6189]], "relaxed_in": "r²SCAN+U (U = 2.4 eV on Ni and 3 eV on W)", "starting_structure": "a calculated one from the Materials Project"}, "values": {"sites": {"Ni1": {"Vzz_1e21_V_per_m2": -1.77, "asymmetry": 0.07, "isotope": "61Ni", "quadrupole_coupling_size_MHz": 6.93, "highest_NQR_line_MHz": 3.47}, "Ni2": {"Vzz_1e21_V_per_m2": -3.76, "asymmetry": 0.79, "isotope": "61Ni", "quadrupole_coupling_size_MHz": 14.7, "highest_NQR_line_MHz": 8.09}, "Al1": {"Vzz_1e21_V_per_m2": -1.43, "asymmetry": 0.51, "Vzz_axis": "towards a neighbouring O", "isotope": "27Al", "quadrupole_coupling_size_MHz": 5.08, "highest_NQR_line_MHz": 1.46}, "Al2": {"Vzz_1e21_V_per_m2": 0.75, "asymmetry": 0.39, "Vzz_axis": "towards a neighbouring O", "isotope": "27Al", "quadrupole_coupling_size_MHz": 2.67, "highest_NQR_line_MHz": 0.78}, "W1": {"Vzz_1e21_V_per_m2": -19.4, "asymmetry": 0.93}, "W2": {"Vzz_1e21_V_per_m2": 16.3, "asymmetry": 0.28}, "W3": {"Vzz_1e21_V_per_m2": 20.1, "asymmetry": 0.31}, "W4": {"Vzz_1e21_V_per_m2": 11.6, "asymmetry": 0.82}, "O1": {"Vzz_1e21_V_per_m2": -2.41, "asymmetry": 0.26, "isotope": "17O", "quadrupole_coupling_size_MHz": 1.49, "highest_NQR_line_MHz": 0.442}, "O2": {"Vzz_1e21_V_per_m2": -6.17, "asymmetry": 0.38, "isotope": "17O", "quadrupole_coupling_size_MHz": 3.82, "highest_NQR_line_MHz": 1.12}, "O3": {"Vzz_1e21_V_per_m2": -6.34, "asymmetry": 0.39, "isotope": "17O", "quadrupole_coupling_size_MHz": 3.92, "highest_NQR_line_MHz": 1.14}, "O4": {"Vzz_1e21_V_per_m2": -3.22, "asymmetry": 0.44, "isotope": "17O", "quadrupole_coupling_size_MHz": 1.99, "highest_NQR_line_MHz": 0.577}, "O5": {"Vzz_1e21_V_per_m2": -5.27, "asymmetry": 0.65, "isotope": "17O", "quadrupole_coupling_size_MHz": 3.26, "highest_NQR_line_MHz": 0.915}, "O6": {"Vzz_1e21_V_per_m2": -4.34, "asymmetry": 0.74, "isotope": "17O", "quadrupole_coupling_size_MHz": 2.69, "highest_NQR_line_MHz": 0.743}, "O7": {"Vzz_1e21_V_per_m2": -5.06, "asymmetry": 0.63, "isotope": "17O", "quadrupole_coupling_size_MHz": 3.13, "highest_NQR_line_MHz": 0.881}, "O8": {"Vzz_1e21_V_per_m2": -5.12, "asymmetry": 0.46, "isotope": "17O", "quadrupole_coupling_size_MHz": 3.17, "highest_NQR_line_MHz": 0.915}, "O9": {"Vzz_1e21_V_per_m2": -2.77, "asymmetry": 0.14, "isotope": "17O", "quadrupole_coupling_size_MHz": 1.71, "highest_NQR_line_MHz": 0.512}, "O10": {"Vzz_1e21_V_per_m2": -4.91, "asymmetry": 0.72, "isotope": "17O", "quadrupole_coupling_size_MHz": 3.04, "highest_NQR_line_MHz": 0.843}, "O11": {"Vzz_1e21_V_per_m2": -3.82, "asymmetry": 0.09, "isotope": "17O", "quadrupole_coupling_size_MHz": 2.37, "highest_NQR_line_MHz": 0.709}, "O12": {"Vzz_1e21_V_per_m2": -4.22, "asymmetry": 0.74, "isotope": "17O", "quadrupole_coupling_size_MHz": 2.61, "highest_NQR_line_MHz": 0.722}, "O13": {"Vzz_1e21_V_per_m2": -3.43, "asymmetry": 0.52, "isotope": "17O", "quadrupole_coupling_size_MHz": 2.12, "highest_NQR_line_MHz": 0.608}, "O14": {"Vzz_1e21_V_per_m2": -4.37, "asymmetry": 0.42, "isotope": "17O", "quadrupole_coupling_size_MHz": 2.71, "highest_NQR_line_MHz": 0.787}, "O15": {"Vzz_1e21_V_per_m2": -4.96, "asymmetry": 0.39, "isotope": "17O", "quadrupole_coupling_size_MHz": 3.07, "highest_NQR_line_MHz": 0.896}, "O16": {"Vzz_1e21_V_per_m2": -2.43, "asymmetry": 0.28, "isotope": "17O", "quadrupole_coupling_size_MHz": 1.5, "highest_NQR_line_MHz": 0.444}}}, "ground_state": {"method": "r²SCAN+U", "program": "our DFT code", "energy_above_hull_meV_per_atom": 48, "magnetic_order": "antiferromagnetic"}, "notes_on_the_results": {"notes": ["By Löwdin's projections, Al1's p orbital along the axis of Vzz holds 0.44 electrons, and the two across it 0.43 each on average; Al2's p orbital along the axis of Vzz holds 0.43 electrons, and the two across it 0.44 each on average. These counts move charge from anions to cations, so they compare only between sites with like neighbours, and to about 0.03 electron. In our tests an imbalance of under 0.2 electron followed the gradient poorly.", "The gradient at Ni1 and Ni2 is less sure than the known error says. In our repeats of gradients over 0.3 × 10²¹ V/m² that passed our other checks, our DFT code's and VASP's sizes differed by over a quarter at 17 of 48 sites of Ni and 12 of 44 of Ir, against 4% of all others.", "Where the asymmetry is near 1, Vzz's sign and axis say little.", "The remaining notes are on the crystal's structure and ground state.", "The electrons with a U may settle in several states, and this is the lowest that a search found in this cell.", "The ground state's band edges weren't searched for again with spin–orbit coupling, so its gap with that may be too wide."]}, "run_times": {"this_property": ["Our DFT code, r²SCAN+U single point with electric field gradients (48 atoms, 96 k-points, spin-polarised): 6.0 min on 16 vCPUs (AMD EPYC).", "Our DFT code, r²SCAN+U single point (48 atoms, 96 k-points, spin-polarised): 6.3 min on 16 vCPUs (AMD EPYC).", "Together these used 3.3 vCPU-hours."]}}